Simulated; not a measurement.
{"formula": "LaFe2Si", "space_group": "R-3m", "property": "electric field gradients and quadrupole couplings", "method": {"name": "r²SCAN", "program": "dft", "known_error": "In our tests on 74 crystals, none a known magnet or with a U, 83 quadrupole couplings lay typically 10% from the measured ones, but small ones can be far off, and in four salts with nearly degenerate d orbitals Fe's Mössbauer splittings were mostly 1.6 to 3 times too large."}, "notes": ["The gradients are for atoms at rest. Vzz is the tensor's principal value of largest size. A coupling is the size of eQVzz/h, for the isotope's tabulated quadrupole moment Q (Stone, IAEA, INDC(NDS)-0833, 2021).", "The gradients are those of the magnetic state, whose order, uneven filling of the orbitals or slight distortion can give a site a gradient or an asymmetry that the structure's symmetry forbids. Where it makes a site's atoms differ, the largest is given. An NQR line leaves out the hyperfine field of that order, which would split it.", "The remaining notes are on the crystal's structure and ground state.", "r²SCAN puts the magnetic metals Cr, Fe and Co too low in energy beside many of their compounds, so one that has been made can seem unstable, most of all where that element is among its competing phases.", "r²SCAN can give a metal moments that are too large, or that the real one lacks, and can choose the wrong order."], "caution": "Some of these results are doubtful; see the notes after them.", "structure": {"cell": {"a": 4.093, "c": 15.619}, "sites": [["La", "3a", 0, 0, 0], ["Fe", "6c", 0, 0, 0.1847], ["Si", "3b", 0, 0, 0.5]], "relaxed_in": "r²SCAN", "starting_structure": "a calculated one from the Alexandria database"}, "values": {"sites": {"La": {"Vzz_1e21_V_per_m2": -15.9, "asymmetry": 0.0, "Vzz_axis": "along c (towards a neighbouring Fe)", "isotope": "139La", "quadrupole_coupling_size_MHz": 79.4, "highest_NQR_line_MHz": 17.0}, "Fe": {"Vzz_1e21_V_per_m2": 5.65, "asymmetry": 0.0}, "Si": {"Vzz_1e21_V_per_m2": 5.83, "asymmetry": 0.0}}}, "ground_state": {"method": "r²SCAN", "program": "dft", "energy_above_hull_meV_per_atom": 155, "magnetic_order": "antiferromagnetic"}, "notes_on_the_results": {"notes": ["At Fe and Si, a coarser mesh of k-points may change the gradient by up to a quarter, or by 0.04 × 10²¹ V/m² where it is small."]}, "run_times": {"this_property": ["r²SCAN single point with electric field gradients, 2 runs (8 atoms, spin-polarised): 35 s (1,250 k-points) and 88 s (3,200 k-points) on 16 vCPUs (Intel Xeon)."]}}